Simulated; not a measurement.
{"formula": "CoI2", "space_group": "P-3m1", "property": "relaxed structure and ground state", "method": {"name": "PBEsol", "program": "VASP 6.6.1", "in_general": "The crystal is relaxed with density functional theory in VASP, a plane-wave PAW code, using PBEsol, a GGA functional, with spin. DFT starts from a learned potential's guess (PET-MAD or PET-OMat) where that lies near the starting structure, and from the starting structure too where the guess goes far. A few collinear magnetic orders are tried wherever a moment survives, and the relaxation keeps the starting symmetry unless such an order lowers it. All this is at 0 K, for perfectly ordered crystals, without zero-point energy, spin–orbit coupling, a Hubbard U or long-range dispersion forces. VASP gives the energies, forces and stresses, and our own optimiser moves the atoms and the cell, with the stress corrected for the finite cutoff.", "caveats": ["The ground state's runs didn't search the filling of the open d or f shell, so a state of lower energy, perhaps with a gap, may have been missed."]}, "caution": "Some of these results are doubtful; see the notes after them.", "structure": {"cell": {"a": 3.798, "c": 6.285}, "sites": [["Co", "1a", 0, 0, 0], ["I", "2d", "1/3", "2/3", 0.2255]], "relaxed_in": "PBEsol", "starting_structure": "a calculated one from the Materials Project", "before_relaxation": {"space_group": "P-3m1", "cell": {"a": 3.892, "c": 6.634}, "sites": [["Co", "1a", 0, 0, 0], ["I", "2d", "1/3", "2/3", 0.2228]]}}, "values": {"volume_Å3_per_atom": 26.18, "density_g_per_cm3": 6.61, "formation_energy_eV_per_atom": -0.019, "band_gap_eV": 0.0, "magnetic_order": "ferromagnetic", "net_spin_moment_μB_per_formula_unit": 1.0, "largest_atomic_spin_moment_μB": 0.89}, "measured": ["Measured at an unlisted temperature: a = 3.960 Å and c = 6.650 Å (Wyckoff, Crystal Structures, volume 1, 1963; COD 9009100). The relaxed volume is 13.1% smaller. Only the cell is compared, since that entry's coordinates are uncertain."], "notes_on_the_results": {"notes": ["Relaxed CoI₂: space group P-3m1, 3 atoms in the primitive cell, 26.18 Å³ per atom, 6.61 g/cm³", "Neighbours: Co has 6 I at 2.61 Å [CoI₆ octahedron, angles 87 to 93°]. I has 3 Co at 2.61 Å. The shortest Co–Co distance is 3.80 Å.", "The strongest bonds, judged by their lengths, form layers, and the shortest contact between those is I–I at 4.09 Å.", "Formation energy: −0.019 eV per atom, from ferromagnetic hcp Co (space group P6_3/mmc) and solid I₂ (space group Cmce).", "Magnetism: undecided, since the lowest states are too close to rank with confidence. One has opposed spins and no net moment, and the results here are for another, which is ferromagnetic, with a net moment of 1.00 μB per formula unit (μ₀M = 0.148 T). The moments within atomic spheres, whose radii are about 0.4 of each atom's shortest bond and so grow with it, are Co 0.89 μB.", "This is the lowest state found from 16 collinear starts. On the structure relaxed from parallel spins, rougher runs with fewer k-points give the states these energies in meV per Co, by the share of Co–Co pairs that are opposed: parallel, 0; 2/3 at 3.80 Å, all at 6.24 Å and 2/3 at 6.59 Å, +1.1; 2/3 at 3.80 Å, none at 6.24 Å and 2/3 at 6.59 Å, +10.8; 1/3 at 3.80 Å, all at 6.24 Å and 2/3 at 6.59 Å, +13.9. With each relaxed and with the full k-points, the best other state lies 0.2 meV per Co higher. The list leaves out further states, from +16.1 up.", "The Co ions lie on a symmetry axis with their d level partly filled. Uniform strains that split it led to no clearly lower state, but no run started from a Jahn–Teller distortion that alternates from ion to ion. So PBEsol could have missed a gap that needs such a distortion, or an order of the orbitals or charges.", "Band gap (PBEsol): none, so it is a metal. The density of states at the Fermi level, averaged over about 0.1 eV, is 0.78 per eV per atom. Its spin polarisation is 100%, in favour of the majority spin. It is a half-metal: the minority spin has a gap of 0.66 eV, with the Fermi level 0.31 eV above the gap's lower edge."]}, "run_times": {"this_calculation": ["VASP, PBEsol single point, 20 runs (light settings): from 7 s (3 atoms, 240 k-points) to 95 s (12 atoms, 72 k-points, spin-polarised) on 16 vCPUs, summing to 9.8 min.", "The learned potential PET-OMat, finite-difference Hessian to precondition DFT's relaxation, 9 runs: from 7 s (3 atoms) to 10 s (6 atoms) on 4 vCPUs, summing to 81 s.", "VASP, PBEsol relaxation, 9 runs (spin-polarised): from 60 s (3 atoms, 288 k-points, 3 steps) to 57 min (12 atoms, 576 k-points, 6 steps) on 16 vCPUs, summing to 2.1 h.", "VASP, PBEsol single point with band energies (3 atoms, 2,304 k-points, bands at 257 k-points, spin-polarised): 82 s on 16 vCPUs (AMD EPYC).", "Together these used 37 vCPU-hours."]}}